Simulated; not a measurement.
{"formula": "Rb3BiV2O8", "space_group": "P-3m1", "property": "spin–orbit splittings at the band edges", "method": {"name": "r²SCAN with spin–orbit coupling", "program": "dft", "known_error": "In our tests on 11 semiconductors with no atom heavier than tellurium, r²SCAN's split-off energies were typically 5% under the measured ones (in Carrier and Wei, arXiv:cond-mat/0403409), while its gaps are usually too narrow, and its spin splittings have had only one test against measurement (Sakano et al., arXiv:1205.3005)."}, "notes": ["The bands, and so the gap, were made self-consistent with spin–orbit coupling, with no atom moved.", "The crystal has an inversion, which with time reversal keeps every level twofold, so no band's spins are split.", "The remaining notes are on the crystal's structure and ground state.", "With spin–orbit coupling a gap in r²SCAN is usually too narrow, so it needn't be nearer the real one than the gap without."], "caution": "Some of these results are doubtful; see the notes after them.", "values": {"r²SCAN_gap_without_the_coupling_eV": 3.7, "r²SCAN_gap_with_the_coupling_eV": 3.27, "valence_top_at": "H", "conduction_bottom_at": "H", "valence_spin_splitting_meV": 0, "valence_spin_splitting_coefficient_α_eV_Å": 0, "conduction_spin_splitting_meV": 0, "conduction_spin_splitting_coefficient_α_eV_Å": 0}, "structure": {"cell": {"a": 6.068, "c": 7.873}, "sites": [["Rb", "1a", 0, 0, 0], ["Rb", "2d", "1/3", "2/3", 0.3076], ["Bi", "1b", 0, 0, 0.5], ["V", "2d", "1/3", "2/3", 0.7531], ["O", "2d", "1/3", "2/3", 0.9621], ["O", "6i", 0.1776, 0.8224, 0.6782]], "relaxed_in": "r²SCAN", "starting_structure": "a calculated one, made by putting other elements into a structure from the Materials Project or the Crystallography Open Database and relaxing it with the learned potential PET-OMat"}, "ground_state": {"method": "r²SCAN", "program": "dft", "energy_above_hull_meV_per_atom": 0, "magnetic_order": "none"}, "notes_on_the_results": {"notes": ["Without the coupling, the conduction edge at L has three levels within 586 meV. With it, the second pair of levels there lies 563 meV higher than the first, and the third 919 meV higher. The closest fit to one threefold level has a split-off energy of 624 meV. That doesn't count as a value, since levels so far apart may be unrelated, and fit by chance.", "Without the coupling, the valence edge isn't a threefold level that lies clear of the other bands, so it gets no split-off energy.", "The remaining notes are on the crystal's structure and ground state.", "Without spin–orbit coupling, a wide gap in r²SCAN of an oxide of Bi is typically within about 10% of the measured edge of absorption."]}, "run_times": {"this_property": ["r²SCAN+SOC single point with band energies (14 atoms, 36 k-points, with a search for the band edges over many further k-points): 12 s on 16 vCPUs (Intel Xeon)."]}}